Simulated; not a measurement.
{"formula": "Tl", "space_group": "P6_3/mmc", "property": "relaxed structure and ground state", "method": {"name": "SCAN", "program": "VASP 6.6.1", "in_general": "The crystal is relaxed with density functional theory in VASP, a plane-wave PAW code, using SCAN, a meta-GGA functional, with spin. DFT starts from a learned potential's guess (PET-MAD or PET-OMat) where that lies near the starting structure, and from the starting structure too where the guess goes far. A few collinear magnetic orders are tried wherever a moment survives, and the relaxation keeps the starting symmetry unless such an order lowers it. All this is at 0 K, for perfectly ordered crystals, without zero-point energy, spin–orbit coupling, a Hubbard U or long-range dispersion forces. VASP gives the energies, forces and stresses, and our own optimiser moves the atoms and the cell, with the stress corrected for the finite cutoff."}, "values": {"volume_Å3_per_atom": 29.57, "density_g_per_cm3": 11.48, "formation_energy_eV_per_atom": 0.0, "band_gap_eV": 0.0, "magnetic_order": "none"}, "structure": {"cell": {"a": 3.519, "c": 5.514}, "sites": [["Tl", "2c", "1/3", "2/3", 0.25]], "relaxed_in": "SCAN", "starting_structure": "a measured one from the Crystallography Open Database", "before_relaxation": {"space_group": "P6_3/mmc", "cell": {"a": 3.456, "c": 5.525}, "sites": [["Tl", "2c", "1/3", "2/3", 0.25]]}}, "measured": ["Measured at 297 K: a = 3.456 Å and c = 5.525 Å (Wyckoff, Crystal Structures, volume 1, 1963; COD 9008519). The relaxed volume is 3.5% larger."], "notes_on_the_results": {"notes": ["Relaxed Tl: space group P6_3/mmc, 2 atoms in the primitive cell, 29.57 Å³ per atom, 11.48 g/cm³", "Neighbours: Tl has 12 Tl (6 at 3.42 and 6 at 3.52 Å) [anticuboctahedron].", "Formation energy: 0.000 eV per atom, from hcp Tl (space group P6_3/mmc).", "Magnetism: no moments survive from a start with parallel spins.", "Band gap (SCAN): none, so it is a metal. The density of states at the Fermi level, averaged over about 0.1 eV, is 0.40 per eV per atom."]}, "run_times": {"this_calculation": ["VASP, SCAN single point (2 atoms, 108 k-points, spin-polarised, light settings): 31 s on 4 vCPUs (Intel Xeon).", "The learned potential PET-OMat, finite-difference Hessian to precondition DFT's relaxation, 2 runs (2 atoms): 8 to 9 s each on 4 vCPUs (AMD EPYC).", "VASP, SCAN relaxation (2 atoms, 1,008 k-points, 5 steps): 3.1 min on 4 vCPUs (Intel Xeon).", "VASP, SCAN relaxation (2 atoms, 2,250 k-points, 6 steps): 3.7 min on 16 vCPUs (AMD EPYC).", "VASP, SCAN single point with band energies (2 atoms, 847 k-points, bands at 174 k-points): 1.8 min on 4 vCPUs (AMD EPYC).", "Together these used 81 vCPU-minutes."]}}